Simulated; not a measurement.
{"formula": "NaBa2LaF8", "space_group": "I-4m2", "property": "band gap", "method": {"name": "HSE06, without phonons or spin–orbit coupling, but for the values that name the coupling", "program": "dft"}, "notes": ["Coordinates of k are in the reciprocal axes of the conventional cell."], "values": {"band_gap_eV": 8.79, "gap_type": "indirect", "valence_top_at": "zone-boundary point k = (0.5, 0, 0.5)", "conduction_bottom_at": "Γ", "least_direct_gap_eV": 8.85, "least_direct_gap_at": "Γ", "band_gap_with_spin_orbit_eV": 8.73}, "structure": {"cell": {"a": 5.976, "c": 11.861}, "sites": [["Na", "2a", 0, 0, 0], ["Ba", "2b", 0, 0, 0.5], ["Ba", "2c", 0, 0.5, 0.25], ["La", "2d", 0, 0.5, 0.75], ["F", "16j", 0.2315, 0.2609, 0.8698]], "relaxed_in": "r²SCAN", "starting_structure": "a calculated one from the Alexandria database"}, "ground_state": {"method": "r²SCAN", "program": "dft", "energy_above_hull_meV_per_atom": 44, "band_gap_eV": 7.41, "magnetic_order": "none"}, "notes_on_the_results": {"notes": ["The gap with spin–orbit coupling is HSE06's, less the 0.06 eV that the coupling takes from the gap in r²SCAN on this structure."], "on_the_method": {"known_error": "In our tests on 19 halides to which it gave over 6 eV, HSE06 was 2 eV narrower than the measured gap on average."}}, "run_times": {"this_property": ["HSE06 single point with band energies (12 atoms, 32 k-points, bands at 3 k-points): 31 s on 16 vCPUs (Intel Xeon).", "r²SCAN+SOC single point with band energies (12 atoms, 75 k-points, with a search for the band edges over many further k-points): 48 s on 16 vCPUs (Intel Xeon).", "Together these used 21 vCPU-minutes.", "Of these, the runs added for a study of the band edges with spin–orbit coupling (methods run: r²SCAN+SOC) used 13 vCPU-minutes.", "A calculation may also rest on runs that weren't added for it."]}}